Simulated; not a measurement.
{"formula": "BP", "space_group": "P6_3mc", "property": "point defect", "of": {"defect": "N on P's site"}, "method": {"name": "r²SCAN supercell at one k-point, searched from several starting structures in PBEsol, corrected for its size, and set against HSE06's band edges", "program": "VASP 6.6.1, with our DFT code for the band edges and the permittivity, and pydefect 0.10.1 for the correction", "known_error": "This sort of defect wasn't checked systematically, but donors' levels deeper than 0.1 eV were 0.4 eV from measured ones on average, and anion vacancies' 0.6 eV; formation energies were 0.5 eV off for Schottky and Frenkel pairs, nearly all in halides, and a like calculation of neutral oxygen vacancies was 0.8 eV off."}, "notes": ["Charges from +2 to −2 were calculated, in a supercell of 72 atoms whose images lie 9.6 Å apart. There, at one mean-value k-point, away from Γ, VASP relaxed 14 defect structures with PBEsol, and then, with r²SCAN, the best at each charge that the defect held. A relaxation stops, often at its first step in the second functional, once it is predicted to gain under 4 meV more in the first or 8 meV in the second, and that gain is counted. One that runs out of steps may have up to 50 meV left. The size correction (after Kumagai and Oba) uses a static permittivity of 8.6 to 9.1 by axis.", "N₂ is taken as no richer than at 1000 K and 1 bar, and all else is at 0 K.", "The remaining notes are on the crystal's structure and ground state.", "A real form can lie above another if it is made at high pressure or temperature. DFT can also misrank two forms, as r²SCAN puts rutile above anatase, and hcp Co above bcc.", "The gap in r²SCAN is typically 20 to 30% too narrow, by our tests."], "caution": "Some of these results are doubtful; see the notes after them.", "structure": {"cell": {"a": 3.191, "c": 5.295}, "sites": [["B", "2b", "1/3", "2/3", 0], ["P", "2b", "1/3", "2/3", 0.3742]], "relaxed_in": "r²SCAN", "starting_structure": "a calculated one from the Materials Project"}, "values": {"host_band_gap_eV": 1.71, "stable_charges": [0], "transition_levels": [], "formation_energy_with_fermi_level_at_valence_band_top_eV": {"0": 3.23, "-1": 5.53}, "formation_energy_with_fermi_level_in_mid_gap_eV": 3.23, "growth_for_these_energies": {"favours_the_defect": "most", "chemical_potentials_from_elements_at_0_K_eV": {"N": -1.82, "P": 0.0}, "in_equilibrium_with": ["solid BN from the Materials Project"]}}, "ground_state": {"method": "r²SCAN", "program": "our DFT code", "energy_above_hull_meV_per_atom": 14, "magnetic_order": "none"}, "notes_on_the_results": {"notes": ["Aligned by the mean electrostatic potential, HSE06's valence-band top lies 0.38 eV below r²SCAN's, and its conduction-band bottom 0.11 eV above r²SCAN's, whose gap is 1.22 eV with the supercell's settings. Unless it is said below, a deep level stays put while those edges move, so its depth changes by that edge's shift.", "The defect is neutral at every Fermi level, with no level in the gap.", "At a charge of 0, it has 4 B at 1.69 to 1.73 Å, where P had 4 B at 1.96 Å.", "With the Fermi level at the valence-band top, the formation energy is 7.71 eV at a charge of −2. By these runs that charge is never stable, and in a larger cell the defect may not keep it.", "At a charge of −1, where it isn't stable, the last carriers may be the band's own, which only so small a cell holds near the defect. An electron that might trap itself beside it wasn't sought. Only the nearest neighbours are listed, so longer bonds may be left out.", "The remaining notes are on the crystal's structure and ground state.", "The crystal lies 14 meV per atom above another structure of this formula, a measured one (COD 9008835) in space group F-43m."]}, "run_times": {"this_property": ["Our DFT code, r²SCAN single point (4 atoms, 245 k-points): 3 s on 4 vCPUs (Intel Xeon 6975P-C).", "Our DFT code, HSE06 single point with band energies (4 atoms, 405 k-points, bands at 1 k-point): 20 s on 16 vCPUs (Intel Xeon).", "Our DFT code, r²SCAN single point with band energies (4 atoms, 486 k-points, bands at 4 k-points): 3 s on 4 vCPUs (Intel Xeon 6975P-C).", "Our DFT code, r²SCAN DFPT Γ-point phonons, permittivity and Born charges with their ground state (4 atoms, 405 k-points, further k-points of its own for the field's response): 23 s on 4 vCPUs (Intel Xeon).", "pydefect, finite-size charge corrections, 15 runs: 2 to 3 s each on 4 vCPUs (AMD EPYC), summing to 34 s.", "Its runs, timed or not, include those on the perfect crystal, and any on an element, but not those behind its hull of competing phases."]}}